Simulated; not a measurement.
{"formula": "Ca7Mg", "space_group": "Fm-3m", "property": "optical response and colour of a metal", "method": {"name": "r²SCAN", "program": "dft", "known_error": "In our tests on 21 metals, its reflectance near 633 nm missed the measured one by 4 percentage points in the median, but by 19 to 28 in copper, TiN and AuAl₂, and in an earlier test by 38 in VN."}, "notes": ["The spectrum is that of independent particles, without local fields or spin–orbit coupling. The free electrons' damping isn't calculated, but taken as 0.1 eV. The transitions between bands are smeared by 0.1 eV, and their lifetimes, which would smooth peaks and dips, are left out.", "A reflectance is a flat surface's at normal incidence, and the colour is that of its mirror reflection in daylight. They and ε are means over polarisations. The film is free-standing and has that mean ε, and the sunlight is AM1.5G. The sphere is far smaller than the wavelength, and a value for a range is a mean over photon energy.", "The lowest plasmon is taken as the first energy at which ε₁ rises through zero with an ε₂ under 2, or under 5 if that zero is sharp. The strongest peak of energy loss can lie far higher."], "caution": "The crystal's structure or ground state is in some doubt; see the notes after the results.", "values": {"unscreened_plasma_energy_of_free_electrons_eV": 4.12, "lowest_plasmon_eV": 4.24, "interband_onset_eV": null, "width_of_clear_window_above_plasmon_eV": 0.0, "reflectance_percent": {"450 nm": 68, "550 nm": 78, "633 nm": 79, "650 nm": 79}, "permittivity_at_633_nm": {"ε1": -9.9, "ε2": 4.5}, "interband_ε2": {"0.5 eV": 42, "0.75 eV": 19, "1 eV": 19, "1.25 eV": 14, "1.5 eV": 10, "2 eV": 4.0, "3 eV": 1.8, "5 eV": 3.1}, "plasmonic_quality_−ε1/ε2_at_633_nm": 2.2, "colour_CIELAB": {"L*": 90, "a*": -2, "b*": 7, "C*": 8}, "sunlight_absorbed_by_an_opaque_piece_percent": 24, "daylight_through_a_10_nm_film_percent": 62, "absorption_of_a_small_sphere_in_water_um2_per_um3": {"400 to 700 nm": 77, "700 to 1350 nm": 5.2}, "mean_interband_ε2_from_800_to_2500_nm": 18}, "structure": {"cell": {"a": 10.879}, "sites": [["Ca", "4a", 0, 0, 0], ["Ca", "24d", 0, 0.25, 0.25], ["Mg", "4b", 0.5, 0.5, 0.5]], "relaxed_in": "r²SCAN", "starting_structure": "a calculated one from the Alexandria database"}, "ground_state": {"method": "r²SCAN", "program": "dft", "energy_above_hull_meV_per_atom": 47, "magnetic_order": "none"}, "notes_on_the_results": {"notes": ["With the transitions between bands, the lowest plasmon lies at 4.24 eV, where the mean ε₁ rises through zero and ε₂, with the free electrons' part, is 1.5.", "Up to 8 eV, the mean ε₂ of the transitions between bands has a local peak of 3.1 at 5.0 eV. It is already over 1 at 0.3 eV, the lowest energy that is looked at, so no onset is given. It is over 1 at the plasmon, so no clear window, in which it would stay under 1, opens there.", "Between 0.5 and 5 eV, a small sphere of it in water absorbs with its most prominent peak at 2.82 eV, where its cross-section for each volume is 159 μm² per μm³ and ε is −3.3 + 1.9i. The sphere's plasmon needs ε₁ near −3.5 and a small ε₂.", "The remaining notes are on the crystal's structure and ground state.", "Another structure of this formula, one from Alexandria in space group I4/mmm, lies 20 meV per atom below the crystal."]}, "run_times": {"this_property": ["r²SCAN single point with independent-particle optics (8 atoms, 6×6×6 k-mesh, 164 bands, k·p interpolation between the k-points): 48 s on 4 vCPUs (AMD EPYC)."]}}